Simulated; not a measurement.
{"formula": "Sr2Mg3In4", "space_group": "Cmce", "property": "orbital make-up of the electronic states", "method": {"name": "r²SCAN, with Löwdin's projections of the states", "program": "our DFT code", "known_error": "In our tests on 61 crystals, our DFT code and VASP agreed within 0.05 eV on a centre and 1 point on a share nine times in ten, but another choice of orbitals often changes a share by 10 to 60% of itself, and typically moves a centre by 0.1 eV, or by 0.3 for an early metal's d and 0.7 for a metal's p."}, "notes": ["Our DFT code projects the states on free atoms' orbitals, made orthogonal by Löwdin's method, and our own script averages over energy, so counts and shares are approximate.", "A shell's centre is the mean energy of the middle 80% of its filled states, over all its element's atoms, and its marks are the means around their 10% and 90% points. Its count includes its share of the bonds, so a formally empty shell has one too.", "Energies are from the Fermi level, and states are counted down to −17 eV. A shell may have gaps between its marks, so its centre is a mean and needn't be a level. Weight in a distant band can pull a mark far out, and the centre too.", "Densities of states are of both spins, and are converged to about 5%, except beside narrow peaks and in dips. Those at the Fermi level are averaged over about 0.1 eV, so beside a steep edge they take in its tail.", "The rest of the states lies in shells that aren't named, such as most elements' outer s, or in no orbital, as between the atoms. Most metals' empty p shells aren't projected on, so their neighbours' counts and shares take in part of that weight.", "The empty d shell of Sr is projected on for the shares, and not for the counts.", "The d shell of Sr is wide enough to take in part of the neighbours' states, so its weight at the Fermi level can be too high.", "These states are calculated without spin–orbit coupling, which would split In 5p."], "values": {"filled_shells": {"In 5s": {"electrons_per_atom": 1.5, "centre_eV": -5.37, "lower_mark_eV": -7.7, "upper_mark_eV": -1.9}, "In 5p": {"electrons_per_atom": 2.9, "centre_eV": -2.07, "lower_mark_eV": -5.4, "upper_mark_eV": -0.5}}, "states_at_the_fermi_level_per_eV_per_atom": 0.52, "mean_states_per_eV_per_atom_in_ranges_from_the_fermi_level": {"−1.5 to 0 eV": 0.48, "−0.3 to 0 eV": 0.39, "0 to 0.3 eV": 0.49, "0 to 1.5 eV": 0.45}, "shares_at_the_fermi_level_percent": {"In 5p": 48, "Sr 4d": 29, "In 5s": 7, "the rest": 15}, "states_at_the_fermi_level_per_eV_per_atom_of_its_element": {"Sr 4d": 0.69, "In 5s": 0.088, "In 5p": 0.57}}, "structure": {"cell": {"a": 6.575, "b": 17.932, "c": 8.496}, "sites": [["Sr", "8f", 0, 0.1008, 0.397], ["Mg", "4a", 0, 0, 0], ["Mg", "8e", 0.25, 0.2651, 0.25], ["In", "8e", 0.25, 0.4322, 0.25], ["In", "8f", 0, 0.1701, 0.008]], "relaxed_in": "r²SCAN", "starting_structure": "a calculated one from the Alexandria database"}, "ground_state": {"method": "r²SCAN", "program": "our DFT code", "energy_above_hull_meV_per_atom": 68, "magnetic_order": "none"}, "notes_on_the_results": {"notes": ["Within 1.5 eV of the Fermi level the density of states, per eV and atom and averaged over about 0.1 eV, is highest (0.57) at −1.30 eV. Within 1.5 eV of the Fermi level it is lowest (0.33) at −0.25 eV."]}, "run_times": {"this_property": ["Our DFT code, r²SCAN single point with density of states, 2 runs (18 atoms, 180 k-points, 968-point k-mesh for the density of states): 1.7 min each on 16 vCPUs (Intel Xeon).", "Of these, the runs added for the analysis of the shells (methods run: r²SCAN) used 27 vCPU-minutes.", "Of these, the runs added for the analysis of the Fermi level (methods run: r²SCAN) used 27 vCPU-minutes.", "A calculation may also rest on runs that weren't added for it."]}}